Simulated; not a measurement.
{"formula": "TiNbMo", "space_group": "I4mm", "property": "Bader charges", "method": {"name": "r²SCAN, with Bader's analysis of the density", "program": "our DFT code", "known_error": "In our tests on over 100 crystals, our DFT code's and VASP's mean charges of an element differed by 0.01 e in the median, and by about 0.3 e at most, in perchlorates, where our DFT code's match a calculation with all the electrons."}, "notes": ["A Bader charge is not an oxidation state: in a salt it's usually smaller, and in an alloy it also counts how the atoms share the space.", "Our own script averages the atoms' charges, and gives any maximum of the density on a bond between two like atoms of a non-metal or metalloid to those atoms.", "Electrons between the atoms, as in an electride, count as an atom's unless the density has a maximum there."], "values": {"mean_charges_e": {"Ti": 0.98, "Nb": 0.03, "Mo": -1.01}, "mean_basin_volumes_Å3": {"Ti": 11.6, "Nb": 18.1, "Mo": 20.4}}, "structure": {"cell": {"a": 3.215, "c": 9.694}, "sites": [["Ti", "2a", 0, 0, 0], ["Nb", "2a", 0, 0, 0.3127], ["Mo", "2a", 0, 0, 0.6591]], "relaxed_in": "r²SCAN", "starting_structure": "a calculated one from the Alexandria database"}, "ground_state": {"method": "r²SCAN", "program": "our DFT code", "energy_above_hull_meV_per_atom": 39, "magnetic_order": "none"}, "notes_on_the_results": {"notes": ["The remaining notes are on the crystal's structure and ground state.", "Another structure of this formula, one from Alexandria in space group P3m1, lies 21 meV per atom below the crystal."]}, "run_times": {"this_property": ["Our DFT code, r²SCAN single point with Bader charges (3 atoms, 4,608 k-points): 30 s on 4 vCPUs (Intel Xeon)."]}}